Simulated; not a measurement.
{"series": "A free film of a compound in the phase tetragonal (P4₂/nmc) with (101) faces, 6 layers of cations thick, at its crystal's own lattice, bare, doped with 1 × (2 Sc for the host's cation and 1 O vacancy) in the cell", "what_changes": "the compound", "about": "These values are gathered from the members' own records, and the series may have further members that aren't given here. A pair of members is compared in the methods that have both. The methods disagree on it if two put it in opposite orders, each by more than any stated margin, and it's otherwise too close to tell if one is within that margin. Signs are counted likewise. A percentage is null where the mean size is within the margin. Agreement between methods doesn't show that they're right.", "quantities": [{"quantity": "the segregation energy from the middle to the top layer, in eV for each atom of the first-named dopant", "methods_and_checks": ["Single points, in VASP unless another code is named, on r²SCAN+rVV10 structures that the learned potential PET-MAD searched, at 0 K with static nuclei. One-shot HSE06 is HSE06's energy and levels on r²SCAN+rVV10's orbitals, without self-consistency. Each member is in the lowest form that was found to keep its phase and its dopants' depth, and their sites in those needn't be alike. r²SCAN+rVV10's segregation energies, against 4 estimated from annealed surfaces (Y in ZrO2 and Al2O3, Ca in MgO and Mg in Al2O3): 143% off on average (our mark is 50%), and 3 are too large in size; 4 of 4 have the right sign. This missed our marks. Their trends across dopants, and the solution energies, are unchecked. A search with twice the effort, from another seed, found a lower form, by over 0.05 eV a cell, in 3 of 35 of the dopants' depths that keep their phase. The largest gain was 1.05 eV a cell, or 70% of their mean solution energy."], "members": [{"member": "HfO2", "note": "The film leaves its phase with the dopants in the top layer and in the middle, so no value here counts from that. The undoped film may have such a lower form too, whether or not its own record has found one, so this doesn't show that the dopants cause it."}, {"member": "ZrO2", "note": "Its record lists doubts. With the dopants in the middle, the bonds of a face's layer change by 0.38 Å, though the film passes our mark, so the values that count from it include that rearrangement.", "r²SCAN+rVV10": -0.513, "r²SCAN": -0.492, "PBEsol": -0.466, "LDA": -0.482, "one-shot HSE06": -0.479}, {"member": "Hf0.5Zr0.5O2", "note": "Its record lists doubts. With the dopants in the middle, the bonds of a face's layer change by 0.36 Å, though the film passes our mark, so the values that count from it include that rearrangement.", "r²SCAN+rVV10": -0.518, "r²SCAN": -0.492, "PBEsol": -0.476, "LDA": -0.493, "one-shot HSE06": -0.497}], "agreement": {"margin": 0.03, "all methods": {"on_each_member's_sign": {"agree": 2, "disagree": 0}, "on_each_pair's_order": {"agree": 0, "disagree": 0, "too_close_to_tell": 1}}, "r²SCAN against r²SCAN+rVV10": {"on_each_member's_sign": {"agree": 2, "disagree": 0}, "on_each_pair's_order": {"agree": 0, "disagree": 0, "too_close_to_tell": 1}, "mean_difference": 0.0235, "mean_absolute_difference_as_percent_of_the_mean_size": 4.6, "mean_absolute_difference_in_changes_between_members_as_percent_of_their_mean_size": null}, "PBEsol against r²SCAN+rVV10": {"on_each_member's_sign": {"agree": 2, "disagree": 0}, "on_each_pair's_order": {"agree": 0, "disagree": 0, "too_close_to_tell": 1}, "mean_difference": 0.0445, "mean_absolute_difference_as_percent_of_the_mean_size": 8.6, "mean_absolute_difference_in_changes_between_members_as_percent_of_their_mean_size": null}, "LDA against r²SCAN+rVV10": {"on_each_member's_sign": {"agree": 2, "disagree": 0}, "on_each_pair's_order": {"agree": 0, "disagree": 0, "too_close_to_tell": 1}, "mean_difference": 0.028, "mean_absolute_difference_as_percent_of_the_mean_size": 5.4, "mean_absolute_difference_in_changes_between_members_as_percent_of_their_mean_size": null}, "one-shot HSE06 against r²SCAN+rVV10": {"on_each_member's_sign": {"agree": 2, "disagree": 0}, "on_each_pair's_order": {"agree": 0, "disagree": 0, "too_close_to_tell": 1}, "mean_difference": 0.0275, "mean_absolute_difference_as_percent_of_the_mean_size": 5.3, "mean_absolute_difference_in_changes_between_members_as_percent_of_their_mean_size": null}}}, {"quantity": "the segregation energy from the middle to the second layer, in eV for each atom of the first-named dopant", "methods_and_checks": ["Single points, in VASP unless another code is named, on r²SCAN+rVV10 structures that the learned potential PET-MAD searched, at 0 K with static nuclei. One-shot HSE06 is HSE06's energy and levels on r²SCAN+rVV10's orbitals, without self-consistency. Each member is in the lowest form that was found to keep its phase and its dopants' depth, and their sites in those needn't be alike. r²SCAN+rVV10's segregation energies, against 4 estimated from annealed surfaces (Y in ZrO2 and Al2O3, Ca in MgO and Mg in Al2O3): 143% off on average (our mark is 50%), and 3 are too large in size; 4 of 4 have the right sign. This missed our marks. Their trends across dopants, and the solution energies, are unchecked. A search with twice the effort, from another seed, found a lower form, by over 0.05 eV a cell, in 3 of 35 of the dopants' depths that keep their phase. The largest gain was 1.05 eV a cell, or 70% of their mean solution energy."], "members": [{"member": "HfO2", "note": "The film leaves its phase with the dopants in the top layer and in the middle, so no value here counts from that. The undoped film may have such a lower form too, whether or not its own record has found one, so this doesn't show that the dopants cause it."}, {"member": "ZrO2", "note": "Its record lists doubts. With the dopants in the middle, the bonds of a face's layer change by 0.38 Å, though the film passes our mark, so the values that count from it include that rearrangement.", "r²SCAN+rVV10": -0.475, "r²SCAN": -0.468, "PBEsol": -0.448, "LDA": -0.463, "one-shot HSE06": -0.471}, {"member": "Hf0.5Zr0.5O2", "note": "Its record lists doubts. With the dopants in the middle, the bonds of a face's layer change by 0.36 Å, though the film passes our mark, so the values that count from it include that rearrangement.", "r²SCAN+rVV10": -0.505, "r²SCAN": -0.498, "PBEsol": -0.483, "LDA": -0.513, "one-shot HSE06": -0.518}], "agreement": {"margin": 0.03, "all methods": {"on_each_member's_sign": {"agree": 2, "disagree": 0}, "on_each_pair's_order": {"agree": 0, "disagree": 0, "too_close_to_tell": 1}}, "r²SCAN against r²SCAN+rVV10": {"on_each_member's_sign": {"agree": 2, "disagree": 0}, "on_each_pair's_order": {"agree": 0, "disagree": 0, "too_close_to_tell": 1}, "mean_difference": 0.007, "mean_absolute_difference_as_percent_of_the_mean_size": 1.4, "mean_absolute_difference_in_changes_between_members_as_percent_of_their_mean_size": 0.0}, "PBEsol against r²SCAN+rVV10": {"on_each_member's_sign": {"agree": 2, "disagree": 0}, "on_each_pair's_order": {"agree": 0, "disagree": 0, "too_close_to_tell": 1}, "mean_difference": 0.0245, "mean_absolute_difference_as_percent_of_the_mean_size": 5.0, "mean_absolute_difference_in_changes_between_members_as_percent_of_their_mean_size": 16.7}, "LDA against r²SCAN+rVV10": {"on_each_member's_sign": {"agree": 2, "disagree": 0}, "on_each_pair's_order": {"agree": 0, "disagree": 0, "too_close_to_tell": 1}, "mean_difference": 0.002, "mean_absolute_difference_as_percent_of_the_mean_size": 2.0, "mean_absolute_difference_in_changes_between_members_as_percent_of_their_mean_size": 66.7}, "one-shot HSE06 against r²SCAN+rVV10": {"on_each_member's_sign": {"agree": 2, "disagree": 0}, "on_each_pair's_order": {"agree": 0, "disagree": 0, "too_close_to_tell": 1}, "mean_difference": -0.0045, "mean_absolute_difference_as_percent_of_the_mean_size": 1.7, "mean_absolute_difference_in_changes_between_members_as_percent_of_their_mean_size": 56.7}}}, {"quantity": "the segregation energy from the second to the top layer, in eV for each atom of the first-named dopant", "methods_and_checks": ["Single points, in VASP unless another code is named, on r²SCAN+rVV10 structures that the learned potential PET-MAD searched, at 0 K with static nuclei. One-shot HSE06 is HSE06's energy and levels on r²SCAN+rVV10's orbitals, without self-consistency. Each member is in the lowest form that was found to keep its phase and its dopants' depth, and their sites in those needn't be alike. r²SCAN+rVV10's segregation energies, against 4 estimated from annealed surfaces (Y in ZrO2 and Al2O3, Ca in MgO and Mg in Al2O3): 143% off on average (our mark is 50%), and 3 are too large in size; 4 of 4 have the right sign. This missed our marks. Their trends across dopants, and the solution energies, are unchecked. A search with twice the effort, from another seed, found a lower form, by over 0.05 eV a cell, in 3 of 35 of the dopants' depths that keep their phase. The largest gain was 1.05 eV a cell, or 70% of their mean solution energy."], "members": [{"member": "HfO2", "note": "The film leaves its phase with the dopants in the top layer and in the middle, so no value here counts from that. The undoped film may have such a lower form too, whether or not its own record has found one, so this doesn't show that the dopants cause it."}, {"member": "ZrO2", "note": "Its record lists doubts. With the dopants in the middle, the bonds of a face's layer change by 0.38 Å, though the film passes our mark, so the values that count from it include that rearrangement.", "r²SCAN+rVV10": -0.038, "r²SCAN": -0.024, "PBEsol": -0.018, "LDA": -0.019, "one-shot HSE06": -0.008}, {"member": "Hf0.5Zr0.5O2", "note": "Its record lists doubts. With the dopants in the middle, the bonds of a face's layer change by 0.36 Å, though the film passes our mark, so the values that count from it include that rearrangement.", "r²SCAN+rVV10": -0.012, "r²SCAN": 0.007, "PBEsol": 0.007, "LDA": 0.021, "one-shot HSE06": 0.021}], "agreement": {"margin": 0.03, "all methods": {"on_each_member's_sign": {"agree": 0, "disagree": 0, "too_close_to_tell": 2}, "on_each_pair's_order": {"agree": 0, "disagree": 0, "too_close_to_tell": 1}}, "r²SCAN against r²SCAN+rVV10": {"on_each_member's_sign": {"agree": 0, "disagree": 0, "too_close_to_tell": 2}, "on_each_pair's_order": {"agree": 0, "disagree": 0, "too_close_to_tell": 1}, "mean_difference": 0.0165, "mean_absolute_difference_as_percent_of_the_mean_size": null, "mean_absolute_difference_in_changes_between_members_as_percent_of_their_mean_size": null}, "PBEsol against r²SCAN+rVV10": {"on_each_member's_sign": {"agree": 0, "disagree": 0, "too_close_to_tell": 2}, "on_each_pair's_order": {"agree": 0, "disagree": 0, "too_close_to_tell": 1}, "mean_difference": 0.0195, "mean_absolute_difference_as_percent_of_the_mean_size": null, "mean_absolute_difference_in_changes_between_members_as_percent_of_their_mean_size": null}, "LDA against r²SCAN+rVV10": {"on_each_member's_sign": {"agree": 0, "disagree": 0, "too_close_to_tell": 2}, "on_each_pair's_order": {"agree": 0, "disagree": 0, "too_close_to_tell": 1}, "mean_difference": 0.026, "mean_absolute_difference_as_percent_of_the_mean_size": null, "mean_absolute_difference_in_changes_between_members_as_percent_of_their_mean_size": null}, "one-shot HSE06 against r²SCAN+rVV10": {"on_each_member's_sign": {"agree": 0, "disagree": 0, "too_close_to_tell": 2}, "on_each_pair's_order": {"agree": 0, "disagree": 0, "too_close_to_tell": 1}, "mean_difference": 0.0315, "mean_absolute_difference_as_percent_of_the_mean_size": null, "mean_absolute_difference_in_changes_between_members_as_percent_of_their_mean_size": null}}}, {"quantity": "the solution energy in the middle, against the dopants' and the host's own compounds, in eV for each atom of the first-named dopant", "methods_and_checks": ["Single points, in VASP unless another code is named, on r²SCAN+rVV10 structures that the learned potential PET-MAD searched, at 0 K with static nuclei. One-shot HSE06 is HSE06's energy and levels on r²SCAN+rVV10's orbitals, without self-consistency. Each member is in the lowest form that was found to keep its phase and its dopants' depth, and their sites in those needn't be alike. r²SCAN+rVV10's segregation energies, against 4 estimated from annealed surfaces (Y in ZrO2 and Al2O3, Ca in MgO and Mg in Al2O3): 143% off on average (our mark is 50%), and 3 are too large in size; 4 of 4 have the right sign. This missed our marks. Their trends across dopants, and the solution energies, are unchecked. A search with twice the effort, from another seed, found a lower form, by over 0.05 eV a cell, in 3 of 35 of the dopants' depths that keep their phase. The largest gain was 1.05 eV a cell, or 70% of their mean solution energy."], "members": [{"member": "HfO2", "note": "The film leaves its phase with the dopants in the top layer and in the middle, so no value here counts from that. The undoped film may have such a lower form too, whether or not its own record has found one, so this doesn't show that the dopants cause it."}, {"member": "ZrO2", "note": "Its record lists doubts. With the dopants in the middle, the bonds of a face's layer change by 0.38 Å, though the film passes our mark, so the values that count from it include that rearrangement.", "r²SCAN+rVV10": 0.521, "r²SCAN": 0.466, "PBEsol": 0.449, "LDA": 0.555, "one-shot HSE06": 0.421}, {"member": "Hf0.5Zr0.5O2", "note": "Its record lists doubts. With the dopants in the middle, the bonds of a face's layer change by 0.36 Å, though the film passes our mark, so the values that count from it include that rearrangement.", "r²SCAN+rVV10": 0.381, "r²SCAN": 0.329, "PBEsol": 0.349, "LDA": 0.442, "one-shot HSE06": 0.325}], "agreement": {"margin": 0.03, "all methods": {"on_each_member's_sign": {"agree": 2, "disagree": 0}, "on_each_pair's_order": {"agree": 1, "disagree": 0}}, "r²SCAN against r²SCAN+rVV10": {"on_each_member's_sign": {"agree": 2, "disagree": 0}, "on_each_pair's_order": {"agree": 1, "disagree": 0}, "mean_difference": -0.0535, "mean_absolute_difference_as_percent_of_the_mean_size": 11.9, "mean_absolute_difference_in_changes_between_members_as_percent_of_their_mean_size": 2.1}, "PBEsol against r²SCAN+rVV10": {"on_each_member's_sign": {"agree": 2, "disagree": 0}, "on_each_pair's_order": {"agree": 1, "disagree": 0}, "mean_difference": -0.052, "mean_absolute_difference_as_percent_of_the_mean_size": 11.5, "mean_absolute_difference_in_changes_between_members_as_percent_of_their_mean_size": 28.6}, "LDA against r²SCAN+rVV10": {"on_each_member's_sign": {"agree": 2, "disagree": 0}, "on_each_pair's_order": {"agree": 1, "disagree": 0}, "mean_difference": 0.0475, "mean_absolute_difference_as_percent_of_the_mean_size": 10.5, "mean_absolute_difference_in_changes_between_members_as_percent_of_their_mean_size": 19.3}, "one-shot HSE06 against r²SCAN+rVV10": {"on_each_member's_sign": {"agree": 2, "disagree": 0}, "on_each_pair's_order": {"agree": 1, "disagree": 0}, "mean_difference": -0.078, "mean_absolute_difference_as_percent_of_the_mean_size": 17.3, "mean_absolute_difference_in_changes_between_members_as_percent_of_their_mean_size": 31.4}}}, {"quantity": "the solution energy in the top layer, against the dopants' and the host's own compounds, in eV for each atom of the first-named dopant", "methods_and_checks": ["Single points, in VASP unless another code is named, on r²SCAN+rVV10 structures that the learned potential PET-MAD searched, at 0 K with static nuclei. One-shot HSE06 is HSE06's energy and levels on r²SCAN+rVV10's orbitals, without self-consistency. Each member is in the lowest form that was found to keep its phase and its dopants' depth, and their sites in those needn't be alike. r²SCAN+rVV10's segregation energies, against 4 estimated from annealed surfaces (Y in ZrO2 and Al2O3, Ca in MgO and Mg in Al2O3): 143% off on average (our mark is 50%), and 3 are too large in size; 4 of 4 have the right sign. This missed our marks. Their trends across dopants, and the solution energies, are unchecked. A search with twice the effort, from another seed, found a lower form, by over 0.05 eV a cell, in 3 of 35 of the dopants' depths that keep their phase. The largest gain was 1.05 eV a cell, or 70% of their mean solution energy."], "members": [{"member": "HfO2", "note": "The film leaves its phase with the dopants in the top layer and in the middle, so no value here counts from that. The undoped film may have such a lower form too, whether or not its own record has found one, so this doesn't show that the dopants cause it."}, {"member": "ZrO2", "note": "Its record lists doubts. With the dopants in the middle, the bonds of a face's layer change by 0.38 Å, though the film passes our mark, so the values that count from it include that rearrangement.", "r²SCAN+rVV10": 0.009, "r²SCAN": -0.026, "PBEsol": -0.016, "LDA": 0.072, "one-shot HSE06": -0.058}, {"member": "Hf0.5Zr0.5O2", "note": "Its record lists doubts. With the dopants in the middle, the bonds of a face's layer change by 0.36 Å, though the film passes our mark, so the values that count from it include that rearrangement.", "r²SCAN+rVV10": -0.137, "r²SCAN": -0.163, "PBEsol": -0.127, "LDA": -0.051, "one-shot HSE06": -0.172}], "agreement": {"margin": 0.03, "all methods": {"on_each_member's_sign": {"agree": 1, "disagree": 1}, "on_each_pair's_order": {"agree": 1, "disagree": 0}}, "r²SCAN against r²SCAN+rVV10": {"on_each_member's_sign": {"agree": 1, "disagree": 0, "too_close_to_tell": 1}, "on_each_pair's_order": {"agree": 1, "disagree": 0}, "mean_difference": -0.0305, "mean_absolute_difference_as_percent_of_the_mean_size": 41.8, "mean_absolute_difference_in_changes_between_members_as_percent_of_their_mean_size": 6.2}, "PBEsol against r²SCAN+rVV10": {"on_each_member's_sign": {"agree": 1, "disagree": 0, "too_close_to_tell": 1}, "on_each_pair's_order": {"agree": 1, "disagree": 0}, "mean_difference": -0.0075, "mean_absolute_difference_as_percent_of_the_mean_size": 24.0, "mean_absolute_difference_in_changes_between_members_as_percent_of_their_mean_size": 24.0}, "LDA against r²SCAN+rVV10": {"on_each_member's_sign": {"agree": 1, "disagree": 0, "too_close_to_tell": 1}, "on_each_pair's_order": {"agree": 1, "disagree": 0}, "mean_difference": 0.0745, "mean_absolute_difference_as_percent_of_the_mean_size": 102.1, "mean_absolute_difference_in_changes_between_members_as_percent_of_their_mean_size": 15.8}, "one-shot HSE06 against r²SCAN+rVV10": {"on_each_member's_sign": {"agree": 1, "disagree": 0, "too_close_to_tell": 1}, "on_each_pair's_order": {"agree": 1, "disagree": 0}, "mean_difference": -0.051, "mean_absolute_difference_as_percent_of_the_mean_size": 69.9, "mean_absolute_difference_in_changes_between_members_as_percent_of_their_mean_size": 21.9}}}, {"quantity": "the change in the top's vacuum level over the bottom's, with the dopants in the top layer, in eV", "methods_and_checks": ["Single points, in VASP unless another code is named, on r²SCAN+rVV10 structures that the learned potential PET-MAD searched, at 0 K with static nuclei. One-shot HSE06 is HSE06's energy and levels on r²SCAN+rVV10's orbitals, without self-consistency. Each member is in the lowest form that was found to keep its phase and its dopants' depth, and their sites in those needn't be alike. It hasn't been checked against measurements. A search with twice the effort, from another seed, found a lower form, by over 0.05 eV a cell, in 3 of 35 of the dopants' depths that keep their phase. The largest gain was 1.05 eV a cell, or 70% of their mean solution energy. A doped film often has several nearly tied forms, and which is lowest can change the vacuum's step by 1 eV, or as much as its whole size."], "members": [{"member": "HfO2", "note": "The film leaves its phase with the dopants in the top layer and in the middle, so no value here counts from that. The undoped film may have such a lower form too, whether or not its own record has found one, so this doesn't show that the dopants cause it."}, {"member": "ZrO2", "note": "Its record lists doubts. With the dopants in the middle, the bonds of a face's layer change by 0.38 Å, though the film passes our mark, so the values that count from it include that rearrangement.", "r²SCAN+rVV10": -0.21, "r²SCAN": -0.2, "PBEsol": -0.22, "LDA": -0.21}, {"member": "Hf0.5Zr0.5O2", "note": "Its record lists doubts. With the dopants in the middle, the bonds of a face's layer change by 0.36 Å, though the film passes our mark, so the values that count from it include that rearrangement.", "r²SCAN+rVV10": -0.22, "r²SCAN": -0.22, "PBEsol": -0.24, "LDA": -0.24}], "agreement": {"margin": 0.05, "all methods": {"on_each_member's_sign": {"agree": 2, "disagree": 0}, "on_each_pair's_order": {"agree": 0, "disagree": 0, "too_close_to_tell": 1}}, "r²SCAN against r²SCAN+rVV10": {"on_each_member's_sign": {"agree": 2, "disagree": 0}, "on_each_pair's_order": {"agree": 0, "disagree": 0, "too_close_to_tell": 1}, "mean_difference": 0.005, "mean_absolute_difference_as_percent_of_the_mean_size": 2.3, "mean_absolute_difference_in_changes_between_members_as_percent_of_their_mean_size": null}, "PBEsol against r²SCAN+rVV10": {"on_each_member's_sign": {"agree": 2, "disagree": 0}, "on_each_pair's_order": {"agree": 0, "disagree": 0, "too_close_to_tell": 1}, "mean_difference": -0.015, "mean_absolute_difference_as_percent_of_the_mean_size": 7.0, "mean_absolute_difference_in_changes_between_members_as_percent_of_their_mean_size": null}, "LDA against r²SCAN+rVV10": {"on_each_member's_sign": {"agree": 2, "disagree": 0}, "on_each_pair's_order": {"agree": 0, "disagree": 0, "too_close_to_tell": 1}, "mean_difference": -0.01, "mean_absolute_difference_as_percent_of_the_mean_size": 4.7, "mean_absolute_difference_in_changes_between_members_as_percent_of_their_mean_size": null}}}]}